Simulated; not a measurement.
{"formula": "Be5Te3Se2", "space_group": "I-4m2", "property": "Seebeck coefficient against doping and temperature", "of": {"carriers": "electrons"}, "method": {"name": "Boltzmann equation at a constant relaxation time, on HSE06's bands with spin–orbit coupling, as our own script fitted them to its levels and r²SCAN's", "program": "The DFT code and BoltzTraP2 26.3.1", "known_error": "In our only tests with gaps over 1 eV in r²SCAN, on three oxides and TiCoSb, whose gaps reach 2.2 eV, it fell short of all 14 measured coefficients, typically by a third. Our checks add no k-points between the lines that a note describes, so a value can occasionally be off by several times what they show, above all where many bands cross near an edge, as in a supercell."}, "notes": ["Each mass is that of one parabolic band with as many electrons and the same conductivity or Seebeck coefficient.", "The values without an axis are for grains of all orientations side by side.", "While one sign of carrier conducts, the coefficient depends on how the relaxation time changes with energy, and not on its length. The second set of values has scattering in proportion to the density of states, which in doped crystals missed measurements by more, nearly always falling short, and sometimes had the wrong sign.", "Doping only moves the Fermi level in the static crystal's bands, which is crude at 10²¹ per cm³. Phonon drag and polarons are left out, and whether the crystal can be so doped or so heated isn't calculated.", "The remaining notes are on the crystal's structure and ground state.", "The gap in r²SCAN is typically 20 to 30% too narrow, by our tests.", "With spin–orbit coupling a gap in r²SCAN is usually too narrow, so it needn't be nearer the real one than the gap without."], "values": {"net_doping_per_cm3": [1e+18, 1e+19, 1e+20, 1e+21], "seebeck_coefficient_microvolt_per_K": {"300 K": [-434, -242, -97, -29], "600 K": [-540, -344, -168, -57], "900 K": [-603, -406, -219, -83]}, "seebeck_coefficient_with_scattering_by_density_of_states_microvolt_per_K": {"300 K": [-382, -194, -49, -9], "600 K": [-474, -279, -109, -22], "900 K": [-532, -335, -154, -35]}, "seebeck_coefficient_by_axis_microvolt_per_K": {"a": {"300 K": [-432, -240, -88, -25], "600 K": [-530, -334, -157, -52], "900 K": [-590, -394, -208, -79]}, "c": {"300 K": [-475, -304, -198, -40], "600 K": [-647, -450, -240, -73], "900 K": [-680, -480, -275, -96]}}, "conductivity_over_relaxation_time_1e18_per_ohm_m_s": {"300 K": [0.066, 0.66, 6.3, 55], "600 K": [0.064, 0.64, 6.2, 54], "900 K": [0.062, 0.62, 6.1, 54]}, "conductivity_over_relaxation_time_by_axis_1e18_per_ohm_m_s": {"a": {"300 K": [0.095, 0.95, 8.7, 61], "600 K": [0.087, 0.87, 8.1, 61], "900 K": [0.08, 0.8, 7.6, 60]}, "c": {"300 K": [0.0081, 0.079, 1.7, 42], "600 K": [0.017, 0.17, 2.5, 41], "900 K": [0.025, 0.26, 3.0, 41]}}, "fermi_level_above_the_conduction_band_bottom_eV": {"300 K": [-0.06, 0.0, 0.12, 0.43], "600 K": [-0.19, -0.06, 0.09, 0.42], "900 K": [-0.33, -0.15, 0.05, 0.41]}, "conductivity_mass_in_electron_masses": {"300 K": [0.43, 0.43, 0.45, 0.51], "600 K": [0.44, 0.44, 0.45, 0.52], "900 K": [0.46, 0.46, 0.46, 0.53]}, "seebeck_mass_in_electron_masses": {"300 K": [0.63, 0.64, 0.75, 0.96], "600 K": [0.72, 0.72, 0.78, 0.97], "900 K": [0.78, 0.78, 0.81, 0.97]}, "highest_power_factor_over_relaxation_time_1e10_W_per_m_K2_s": {"300 K": 6.4, "600 K": 19, "900 K": 37}, "doping_at_that_power_factor_per_cm3": {"300 K": 2e+20, "600 K": 2e+20, "900 K": 9e+20}, "seebeck_coefficient_at_that_power_factor_microvolt_per_K": {"300 K": -77, "600 K": -122, "900 K": -88}, "with_a_coefficient_of_at_least_100_microvolt_per_K": {"highest_power_factor_over_relaxation_time_1e10_W_per_m_K2_s": {"300 K": 5.9, "900 K": 37}, "doping_at_that_power_factor_per_cm3": {"300 K": 9e+19, "900 K": 7e+20}, "seebeck_coefficient_at_that_power_factor_microvolt_per_K": {"300 K": -100, "900 K": -101}}, "gap_of_these_bands_eV": 2.37}, "structure": {"cell": {"a": 3.871, "c": 27.197}, "sites": [["Be", "2a", 0, 0, 0], ["Be", "4e", 0, 0, 0.1968], ["Be", "4e", 0, 0, 0.4098], ["Te", "2c", 0, 0.5, 0.25], ["Te", "4f", 0, 0.5, 0.6437], ["Se", "4f", 0, 0.5, 0.0451]], "relaxed_in": "r²SCAN", "starting_structure": "a calculated one, made by putting other elements into a structure from the Materials Project or the Crystallography Open Database and relaxing it with the learned potential PET-OMat"}, "ground_state": {"method": "r²SCAN", "program": "dft", "energy_above_hull_meV_per_atom": 34, "magnetic_order": "none"}, "notes_on_the_results": {"notes": ["The bands are r²SCAN's, corrected by a fit to HSE06's own levels at 40 k-points. Near the edges the fit misses a point that is left out of it by about 1 meV, on average.", "The bands have a gap of 2.37 eV, against a gap of 2.06 eV in r²SCAN with spin–orbit coupling.", "The sums count the calculated bands' states within 1.2 eV of the band edges, with BoltzTraP2's limit on the Fermi function's argument (fd._FD_XMAX) set to 60. For the second set, our script finds the mean squared velocity at each energy in bins of 0.005 meV, on up to eight randomly shifted k-meshes.", "BoltzTraP2 interpolated the bands from 504 k-points that symmetry leaves distinct, and misses further points near the edges by about 1 meV. The crystal's lattice planes lie up to 13.6 Å apart, so each k-point near a band edge was put on a line of 16 across the zone, at right angles to those planes. As a check, the sums were repeated with lines of half as many, and with a Fourier series that is smoother from one line to the next, each time with other random shifts. That changes the given tables of Seebeck coefficients and conductivities by 5% or less, with a coefficient's size taken as at least 86 μV/K and at most 500.", "The highest power factor is sought among the dopings of 10¹⁷ to 10²¹ per cm³ that give the coefficient the carriers' own sign, and leave the Fermi level within 0.5 eV of the gap. At 300 and 900 K its coefficient is under 100 μV/K in size, so the carriers' own conduction of heat would leave a poor thermoelectric."]}, "run_times": {"this_property": ["r²SCAN+SOC single point with band energies, 6 runs (10 atoms, 49 k-points): from 16 s (bands at 30 k-points) to 33 s (bands at 116 k-points) on 16 vCPUs, summing to 2.7 min.", "r²SCAN+SOC single point with band energies (10 atoms, 49 k-points, bands at 6 k-points): 22 s on 4 vCPUs (AMD EPYC).", "Gaussian-process model of a hybrid's correction to the bands, 3 runs: 1 to 2 s each on 4 vCPUs (AMD EPYC), summing to 4 s.", "HSE06+SOC single point with band energies, 2 runs (10 atoms, 25 k-points, light settings): 3.1 min (bands at 15 k-points) and 3.8 min (bands at 19 k-points) on 16 vCPUs (AMD EPYC).", "BoltzTraP2, band interpolation and Boltzmann transport, 3 runs (10 atoms, 16 bands): from 9 s (274 irreducible k-points) to 17 s (504 irreducible k-points) on 4 vCPUs (AMD EPYC), summing to 42 s.", "Together these used 2.6 vCPU-hours."]}}